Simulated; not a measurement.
{"formula": "Tl2Ti2O7", "space_group": "C2/m", "property": "spin–orbit splittings at the band edges", "method": {"name": "r²SCAN with spin–orbit coupling", "program": "dft", "known_error": "In our tests on 11 semiconductors with no atom heavier than tellurium, r²SCAN's split-off energies were typically 5% under the measured ones (in Carrier and Wei, arXiv:cond-mat/0403409), while its gaps are usually too narrow, and its spin splittings have had only one test against measurement (Sakano et al., arXiv:1205.3005)."}, "notes": ["The bands, and so the gap, were made self-consistent with spin–orbit coupling, with no atom moved.", "The crystal has an inversion, which with time reversal keeps every level twofold, so no band's spins are split.", "Coordinates of k are in the reciprocal axes of the conventional cell.", "The remaining notes are on the crystal's structure and ground state.", "The gap in r²SCAN is typically 20 to 30% too narrow, by our tests."], "structure": {"cell": {"a": 6.656, "b": 9.317, "c": 5.272, "beta": 100.8}, "sites": [["Tl", "4g", 0, 0.309, 0], ["Ti", "4i", 0.2473, 0, 0.4038], ["O", "2c", 0, 0, 0.5], ["O", "4i", 0.4282, 0, 0.7189], ["O", "8j", 0.2345, 0.1658, 0.2134]], "relaxed_in": "r²SCAN", "starting_structure": "a calculated one, made by putting other elements into a structure from the Materials Project or the Crystallography Open Database and relaxing it with the learned potential PET-OMat"}, "values": {"r²SCAN_gap_without_the_coupling_eV": 2.19, "r²SCAN_gap_with_the_coupling_eV": 2.19, "valence_top_at": "zone-boundary point k = (0, 1, 0)", "conduction_bottom_at": "Γ", "valence_spin_splitting_meV": 0, "valence_spin_splitting_coefficient_α_eV_Å": 0, "conduction_spin_splitting_meV": 0, "conduction_spin_splitting_coefficient_α_eV_Å": 0}, "ground_state": {"method": "r²SCAN", "program": "dft", "energy_above_hull_meV_per_atom": 61, "magnetic_order": "none"}, "notes_on_the_results": {"notes": ["Without the coupling, neither edge is a threefold level that lies clear of the other bands, so no split-off energy is given."]}, "run_times": {"this_property": ["r²SCAN+SOC single point with band energies (11 atoms, 64 k-points, with a search for the band edges over many further k-points): 13 s on 16 vCPUs (Intel Xeon)."]}}